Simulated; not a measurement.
{"formula": "V6Mo5Ge", "space_group": "Immm", "property": "optical response and colour of a metal", "method": {"name": "r²SCAN", "program": "dft", "known_error": "In our tests on 21 metals, its reflectance near 633 nm missed the measured one by 4 percentage points in the median, but by 19 to 28 in copper, TiN and AuAl₂, and in an earlier test by 38 in VN."}, "notes": ["The spectrum is that of independent particles, without local fields or spin–orbit coupling. The free electrons' damping isn't calculated, but taken as 0.1 eV. The transitions between bands are smeared by 0.1 eV, and their lifetimes, which would smooth peaks and dips, are left out.", "A reflectance is a flat surface's at normal incidence, and the colour is that of its mirror reflection in daylight. They and ε are means over polarisations. The film is free-standing and has that mean ε, and the sunlight is AM1.5G. The sphere is far smaller than the wavelength, and a value for a range is a mean over photon energy.", "The lowest plasmon is taken as the first energy at which ε₁ rises through zero with an ε₂ under 2, or under 5 if that zero is sharp. The strongest peak of energy loss can lie far higher. Over 8 eV ε₁ often grazes zero, so the plasmon can be many eV wide, and another zero could have counted. Its energy hasn't been tested against measurement."], "structure": {"cell": {"a": 4.295, "b": 6.125, "c": 12.973}, "sites": [["V", "4g", 0, 0.2397, 0], ["V", "8l", 0, 0.2528, 0.3314], ["Mo", "2b", 0, 0.5, 0.5], ["Mo", "4i", 0, 0, 0.1689], ["Mo", "4j", 0.5, 0, 0.3403], ["Ge", "2c", 0.5, 0.5, 0]], "relaxed_in": "r²SCAN", "starting_structure": "a calculated one from the Alexandria database"}, "values": {"unscreened_plasma_energy_of_free_electrons_eV": 3.78, "least_unscreened_plasma_energy_over_polarisations_eV": 3.54, "polarisation_of_plasmon_and_onset": "along b", "lowest_plasmon_eV": 12.52, "interband_onset_eV": null, "reflectance_percent": {"450 nm": 58, "550 nm": 58, "633 nm": 62, "650 nm": 62}, "permittivity_at_633_nm": {"ε1": -1.9, "ε2": 31}, "interband_ε2": {"0.5 eV": 98, "0.75 eV": 83, "1 eV": 63, "1.25 eV": 52, "1.5 eV": 44, "2 eV": 30, "3 eV": 25, "5 eV": 15}, "plasmonic_quality_−ε1/ε2_at_633_nm": 0.06, "colour_CIELAB": {"L*": 81, "a*": 3, "b*": 1, "C*": 3}, "sunlight_absorbed_by_an_opaque_piece_percent": 36, "daylight_through_a_10_nm_film_percent": 15, "width_of_hyperbolic_range_eV": 0.0, "absorption_of_a_small_sphere_in_water_um2_per_um3": {"400 to 700 nm": 9.3, "700 to 1350 nm": 3.1}, "mean_interband_ε2_from_800_to_2500_nm": 66}, "ground_state": {"method": "r²SCAN", "program": "dft", "energy_above_hull_meV_per_atom": 44, "magnetic_order": "none"}, "notes_on_the_results": {"notes": ["The free electrons' plasma energy is 3.78 eV (3.5 along a, 4.0 along b and 3.7 along c). The plasmon is given for light polarised along b, where the crystal conducts best. That polarisation's ε₁ first rises through zero at 0.77 eV, but with an ε₂ of 76 that is too damped to count as a plasmon. The lowest zero that is sharp, or has little loss, is the plasmon at 12.52 eV.", "For light polarised along b, the ε₂ of the transitions between bands is already over 1 at 0.3 eV, the lowest energy that is looked at, so no onset is given. A clear window, in which it stays under 1 just above the plasmon, is looked for only where the plasmon lies under 5 eV.", "At 633 nm, by axis, ε is −2.0 + 32i along a, −4.0 + 31i along b and 0.27 + 32i along c.", "The absorption of a small sphere of it in water has no strong, clear peak between 0.5 and 5 eV, but rises to 29 μm² per μm³ by 5 eV. The sphere's plasmon needs ε₁ near −3.5 and a small ε₂.", "From 1.05 eV to 1.37 eV, ε₁ is negative for one polarisation and positive for another, and that is the widest of several such stretches. But to count as hyperbolic it has to be larger in size than ε₂ in both, and no such range is 0.05 eV wide. Within that stretch it comes nearest at 1.16 eV, where ε is 2.6 + 55i along a, 1.1 + 59i along b and −10 + 53i along c."]}, "run_times": {"this_property": ["r²SCAN single point with independent-particle optics (12 atoms, 360 k-points, 180-point k-mesh for the optics, 190 bands, k·p interpolation between the k-points): 3.5 min on 4 vCPUs (AMD EPYC)."]}}